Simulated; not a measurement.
{"formula": "Ba4Ga2O7", "space_group": "P2_1/c", "property": "pair of antisites", "of": {"defect": "Ba and Ga on each other's sites", "ends_as": "another defect, in which an exchanged atom lies far from the site that it was given", "charge": 0}, "method": {"name": "r²SCAN supercell, relaxed in a fixed cell", "program": "dft", "known_error": "It wasn't checked against measurement; in our tests larger cells changed it by up to 0.52 eV, and may change it by more where the two atoms aren't neighbours or leave their sites."}, "notes": ["Two nearby atoms of unlike elements, from among Ba and Ga, were exchanged in a supercell of 156 atoms that repeats every 12.9 Å, and all atoms were relaxed in the fixed cell.", "Only the neutral defect was calculated, though in a crystal with a gap a charged one may cost less.", "An element's sites are numbered in the order in which the structure lists them.", "The remaining notes are on the crystal's structure and ground state.", "The gap in r²SCAN is typically 20 to 30% too narrow, by our tests."], "caution": "Some of these results are doubtful; see the notes after them.", "values": {"energy_to_exchange_two_nearby_atoms_eV": 2.78}, "structure": {"cell": {"a": 17.72, "b": 10.683, "c": 7.293, "beta": 98.77}, "sites": [["Ba", "4e", 0.0773, 0.0841, 0.6754], ["Ba", "4e", 0.0964, 0.7144, 0.5066], ["Ba", "4e", 0.2452, 0.2142, 0.9566], ["Ba", "4e", 0.2503, 0.5452, 0.7945], ["Ba", "4e", 0.4043, 0.7365, 0.5486], ["Ba", "4e", 0.4194, 0.1044, 0.6696], ["Ga", "4e", 0.0661, 0.0737, 0.2036], ["Ga", "4e", 0.2652, 0.5599, 0.299], ["Ga", "4e", 0.4106, 0.071, 0.187], ["O", "2a", 0, 0, 0], ["O", "4e", 0.0064, 0.6559, 0.1816], ["O", "4e", 0.1001, 0.5682, 0.8381], ["O", "4e", 0.1418, 0.1848, 0.1793], ["O", "4e", 0.1827, 0.5344, 0.4186], ["O", "4e", 0.2609, 0.0613, 0.6176], ["O", "4e", 0.2842, 0.7196, 0.2319], ["O", "4e", 0.3445, 0.1773, 0.2837], ["O", "4e", 0.3524, 0.0023, 0.9682], ["O", "4e", 0.4254, 0.5638, 0.8481], ["O", "4e", 0.4946, 0.1603, 0.1497]], "relaxed_in": "r²SCAN", "starting_structure": "a measured one from the Crystallography Open Database"}, "ground_state": {"method": "r²SCAN", "program": "dft", "energy_above_hull_meV_per_atom": 0, "magnetic_order": "none"}, "notes_on_the_results": {"notes": ["The cheapest pair is Ba3–Ga1 (4.10 Å), whose exchange takes 2.78 eV.", "The exchanged Ba ends 0.9 Å from the site that it was given, so the energy is that of what the swap turns into, and not of a plain pair of antisites. The distances that shorten by 0.4 Å or more, to under 3.6 Å, are 1 Ba–Ba from 4.16 to 3.59 Å, 1 Ba–O from 3.05 to 2.51 Å, 2 Ga–O from 2.75 to 1.83 Å, 1 Ba–O from 3.35 to 2.71 Å, 2 Ba–Ga from 3.75 to 3.28 Å, 1 Ba–O from 3.35 to 2.82 Å and 15 more, which may include new bonds. In all, 3 Ba, 1 Ga and 3 O move by 0.7 to 1.2 Å.", "The crystal's gap in r²SCAN is 4.13 eV, and the swap leaves 2.0 electrons in it, about 0.3 eV above the valence band. Further filled levels lie up to about 0.2 eV above the valence band.", "A learned potential (PET-OMat) gave DFT its first guesses. It also pushed the atoms around this pair to look for other minima, and the lowest that it reached in that way led DFT to a higher form. Also relaxed: Ba1–Ga1 (3.67 Å), 0.15 eV higher; Ba3–Ga1 (4.10 Å) from a pushed guess, 0.23 eV higher; Ba3–Ga1 (4.16 Å), 0.38 eV higher; Ba4–Ga1 (3.47 Å), 0.43 eV higher; Ba2–Ga2 (3.92 Å), 0.58 eV higher; Ba4–Ga3 (3.30 Å), 0.87 eV higher; Ba4–Ga2 (3.67 Å), 1.10 eV higher; Ba3–Ga3 (3.50 Å), 1.14 eV higher. Further pairs were relaxed only with that potential, which puts Ba5–Ga3 (3.43 Å), Ba2–Ga1 (3.40 Å), Ba4–Ga2 (3.65 Å) and 20 more higher, though it can misrank them."]}, "run_times": {"this_property": ["Choice of a supercell: 1 s on 16 vCPUs (AMD EPYC).", "The learned potential PET-OMat, relaxations of a supercell with an antisite pair (156 atoms, 31 defect positions): 6.9 min on 16 vCPUs (AMD EPYC).", "r²SCAN relaxation in a fixed cell, 12 runs (156 atoms, 3 k-points): from 1.8 min (7 steps) to 3.8 min (8 steps) on 16 vCPUs (Intel Xeon), summing to 29 min.", "r²SCAN single point, 26 runs: from 10 s (78 atoms, 6 k-points) to 3.4 min (156 atoms, 3 k-points, spin-polarised) on 16 vCPUs, summing to 52 min.", "Together these used 24 vCPU-hours.", "Its runs, timed or not, include those on the perfect crystal."]}}